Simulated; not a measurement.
{"material": "amorphous Zr₇₆Y₂₄ oxide", "nominal_atomic_percent": {"O": 65.28, "Y": 8.33, "Zr": 26.39}, "how_its_cells_were_made": "The learned potential PET-MAD-S 1.6 cooled 6 melts of about 98 atoms (starting temperature 3800 to 4300 K) at 84 to 840 K/ps, with its pressure corrected to DFT's, to 45% of their starting temperature, and then to 300 K in a few ps. VASP, in r²SCAN+rVV10 without spin, then relaxed each glass's atoms and volume at 0 K. Springs kept the hot anions from pairing. So fast a quench leaves more disorder than a real glass has, and the composition may really crystallise or unmix.", "cell": "Number 2 of 6. One cell's values scatter about the glass's.", "atoms_in_the_cell": {"O": 64, "Y": 8, "Zr": 26}, "structure": {"method": "A learned potential's quench, last relaxed in r²SCAN+rVV10 by our DFT code.", "cubic_cell_side_angstrom": 10.788, "positions_angstrom": {"O": [[4.95, 2.36, 0.22], [3.38, 10.54, 6.29], [9.26, 0.32, 5.8], [4.56, 2.52, 3.16], [5.99, 8.04, 6.94], [6.94, 0.01, 8.97], [2.38, 4.41, 2.02], [5.26, 7.49, 1.75], [2.29, 1.65, 8.13], [4.32, 5.82, 3.7], [9.62, 5.61, 3.74], [0.23, 6.59, 9.36], [3.16, 8.96, 4.03], [9.71, 3.75, 5.62], [0.77, 9.85, 7.03], [0.75, 4.6, 7.37], [2.46, 2.32, 5.32], [0.39, 7.45, 6.92], [7.51, 3.99, 2.2], [6.98, 5.43, 4.48], [8.85, 7.32, 5.63], [2.53, 8.34, 8.62], [2.33, 2.72, 10.43], [6.94, 2.66, 4.82], [8.92, 1.52, 3.36], [1.52, 10.33, 10.01], [0.81, 0.06, 4.51], [2.99, 8.82, 1.43], [3.56, 6.58, 6.44], [5.85, 3.54, 8.97], [10.46, 1.43, 0.77], [2.15, 1.32, 2.25], [4.96, 8.56, 9.43], [5.72, 0.02, 3.69], [4.86, 4.08, 5.5], [8.02, 2.5, 7.59], [8.94, 9.09, 7.49], [10.32, 8.54, 10.64], [9.8, 0.14, 9.36], [8.95, 5.45, 7.45], [1.28, 5.3, 4.76], [4.34, 0.4, 9.45], [4.92, 2.05, 7.18], [8.06, 7.43, 9.4], [8.32, 7.3, 1.38], [0.58, 8.09, 4.51], [0.0, 10.06, 2.16], [7.69, 2.21, 0.18], [3.32, 4.4, 8.37], [10.65, 1.66, 7.55], [7.67, 10.12, 0.78], [8.58, 9.36, 4.02], [10.61, 5.1, 0.86], [5.1, 10.12, 0.94], [1.6, 6.9, 2.28], [10.45, 3.28, 2.69], [5.95, 8.04, 4.19], [6.22, 5.6, 7.19], [8.36, 4.73, 10.42], [4.89, 4.57, 1.49], [5.9, 6.0, 10.22], [3.07, 6.17, 10.53], [6.76, 0.19, 6.28], [10.5, 3.26, 9.67]], "Y": [[4.53, 1.45, 5.07], [5.29, 10.1, 7.61], [1.49, 4.85, 9.67], [7.99, 7.24, 3.52], [4.41, 6.48, 8.68], [2.69, 4.38, 6.17], [2.34, 8.41, 6.11], [6.57, 8.1, 0.13]], "Zr": [[4.81, 9.18, 2.87], [8.63, 3.56, 3.95], [9.44, 6.55, 10.67], [6.4, 4.19, 0.05], [7.65, 0.31, 4.44], [5.62, 4.21, 3.42], [9.38, 3.27, 0.72], [5.35, 6.51, 5.42], [3.35, 2.73, 1.54], [8.56, 0.44, 7.69], [0.27, 1.2, 2.91], [3.59, 6.28, 1.65], [0.65, 5.18, 2.82], [9.77, 3.58, 7.71], [7.81, 7.2, 7.46], [10.41, 5.87, 5.84], [0.52, 8.56, 8.77], [6.29, 0.7, 10.72], [1.48, 8.85, 2.87], [1.54, 0.87, 6.35], [9.97, 9.16, 5.64], [3.99, 2.49, 9.01], [0.78, 1.4, 9.51], [6.33, 3.54, 6.95], [3.41, 9.55, 10.33], [9.6, 10.26, 0.49]]}}, "density": {"method": "The volume that VASP's r²SCAN+rVV10 gave after the learned potential's quench.", "known_error": "It was 4% from the measured density (root mean square) in 45 oxide glasses and dense films.", "g_per_cm3": 5.43}, "thermal_conductivity": {"method": "Calculated by the harmonic theory of Allen and Feldman, in r²SCAN+rVV10 without spin, by our plane-wave PAW DFT code. That relaxed the cell's atoms again at its volume, to 0.003 eV/Å, and found its force constants by perturbation theory, at 500 eV and Γ. They were interpolated to 4×4×4 wavevectors, with the long-ranged forces of the Born charges. A mode's diffusivity sums its couplings to the others by the heat flux, and we gave that sum's delta function a Gaussian's standard deviation of 1.1 meV, which is four spacings of the lower half of the modes. The modes have Bose–Einstein statistics, and the structure is frozen at every temperature. Anharmonicity, the long free paths of sound waves, any electrons' heat and a film's interfaces are left out.", "known_error": "It usually reads low, and it failed its check on films. For about 55 bulk oxide glasses at room temperature, it gave a median 0.8 of the measured value, and 0.65 to 1.1 for eight in ten. About a quarter of those were measured as diffusivities, which we multiplied by our own heat capacities. For 19 oxide and nitride films the median was 0.8 too, but that range was 0.5 to 1.6, and it predicted the changes between one laboratory's films no better than assuming none. In–Zn and In–Ga–Zn oxides read 0.45 to 0.75, and no oxide of Hf or Zr could be checked. Other temperatures are nearly unchecked, and the cold values can be much lower still, as Si₃N₄'s was at 100 K.", "at_300_k_w_per_m_k": 1.02, "along_x_y_and_z_at_300_k_w_per_m_k": [1.04, 0.977, 1.04], "by_temperature_w_per_m_k": {"100 K": 0.498, "150 K": 0.71, "200 K": 0.855, "250 K": 0.953, "300 K": 1.02, "400 K": 1.1, "500 K": 1.14, "600 K": 1.17}}, "dielectric_response": {"method": "Perturbation theory in r²SCAN+rVV10 by our DFT code, on a shifted 2×2×2 mesh, with the ions' part from the harmonic modes at Γ. One soft mode can dominate that part in a cell.", "known_error": "These weren't themselves checked against measurements. In 356 oxide cells both constants were a median 2% above those of a method in VASP, whose static constant erred by about 25% against measured oxides. That one was 1.6 to 1.8 times too high for five of nine films with much La or Zr, and only 0.4 to 0.6 of the four highest measured constants, those of Nb₂O₅, SrTa₂O₆, LaLuO₃ and a bismuth borate.", "electronic_dielectric_constant": 4.51, "static_dielectric_constant": 22.9, "mean_born_charges_e": {"O": -2.57, "Y": 3.97, "Zr": 5.11}}, "notes_on_the_results": {"remarks": ["4 of the 6 melts showed Bragg peaks at first, and ended amorphous only when cooled again, faster."]}, "run_times": ["r²SCAN+rVV10 relaxation, perturbation theory with a field and Allen–Feldman sums in our DFT code (98 atoms): 486 s on 16 vCPUs (AMD EPYC)."]}